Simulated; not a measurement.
{"formula": "Zn3Ta2O8", "space_group": "C2/c", "property": "band gap", "method": {"name": "HSE06, without phonons or spin–orbit coupling, but for the values that name the coupling", "program": "dft", "known_error": "In our tests on 35 oxides of early transition metals to which it gave over 4 eV, HSE06's gap was always wider than the measured one, mostly an edge of absorption, by 1.0 eV on average."}, "notes": ["The change that spin–orbit coupling makes to the gap is from HSE06 made self-consistent with it."], "values": {"band_gap_eV": 5.46, "gap_type": "direct", "valence_top_at": "Γ", "conduction_bottom_at": "Γ", "least_direct_gap_eV": 5.46, "band_gap_with_spin_orbit_eV": 5.46, "least_direct_gap_with_spin_orbit_eV": 5.46}, "measured": ["Measured: band gap 4.5 eV (powder, UV-Vis diffuse reflectance)."], "structure": {"cell": {"a": 8.865, "b": 8.411, "c": 9.504, "beta": 116.09}, "sites": [["Zn", "4e", 0, 0.2378, 0.25], ["Zn", "8f", 0.1579, 0.4778, 0.9954], ["Ta", "8f", 0.0813, 0.1424, 0.6272], ["O", "8f", 0.0401, 0.1014, 0.1045], ["O", "8f", 0.0547, 0.3639, 0.5905], ["O", "8f", 0.15, 0.1345, 0.8552], ["O", "8f", 0.1968, 0.3767, 0.3548]], "relaxed_in": "r²SCAN", "starting_structure": "a calculated one from the Materials Project"}, "ground_state": {"method": "r²SCAN", "program": "dft", "energy_above_hull_meV_per_atom": 0, "band_gap_eV": 4.26, "band_gap_with_spin_orbit_eV": 4.25, "magnetic_order": "none"}, "run_times": {"this_property": ["HSE06 single point with band energies, 2 runs (26 atoms): 64 s (12 k-points, bands at 1 k-point) and 1.7 min (18 k-points, bands at 2 k-points) on 16 vCPUs (AMD EPYC).", "HSE06+SOC single point with band energies (26 atoms, 12 k-points, bands at 1 k-point): 4.4 min on 32 vCPUs (AMD EPYC).", "Together these used 3.1 vCPU-hours."]}}